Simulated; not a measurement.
{"title": "On amorphous HfOF₂, one Hf atom takes 4 I in exchange for the surface's halide", "sort": "ligand exchange", "process": "A model of a step in thermal atomic layer etching. Materials and reagents are varied systematically, so this pair needn't be a known or workable etch.", "surface": "amorphous HfOF₂. The reacting atom is one of the top Hf atoms, chosen for its bonds to F. As prepared it has 6 F as neighbours, of which 1 F is terminal. But the starting surface here is a rebuilt form that a search found, 0.24 eV below the prepared one in r²SCAN+rVV10, in which the Hf atom has moved 2.1 Å and has 6 F and 1 O as neighbours.", "notation": "Each energy is that of its equation's right side less the left, so it's negative where energy is released. What isn't in square brackets is a gas.", "series": [{"series": "On fluorides and fluorinated surfaces, a metal atom takes 4 I in exchange for the surface's halide", "what_changes": "the surface", "here": "amorphous HfOF₂"}, {"series": "On amorphous HfOF₂, one Hf atom takes 4 of an anionic ligand in exchange for the surface's halide", "what_changes": "the ligand", "here": "I"}, {"series": "On amorphous HfOF₂, one Hf atom takes one I after another", "what_changes": "their number", "here": 4}, {"series": "On fluorides and fluorinated surfaces, a metal atom takes as many I as its valence", "what_changes": "the surface", "here": "amorphous HfOF₂"}], "method": {"slab": "The slab is the lowest of 16 melts that were quenched within about 25 ps by the learned potential PET-MAD with D3(BJ). Both its sides were relaxed in r²SCAN+rVV10 before its lowest atoms were held. For this record DFT relaxed all but the 36 held atoms of the slab's 104 (Hf₂₆O₂₆F₅₂), in a periodic cell of 11.80 by 11.80 Å at 90° (1.39 nm²) that is 32.5 Å high.", "dft": "Plane-wave PAW DFT in our DFT code, with a cutoff of 570 eV (around which the plane waves fade out), the Γ point alone, Gaussian smearing of 0.02 eV and a dipole correction. Each gas is one molecule in a box, at the same cutoff. Structures were converged on r²SCAN+rVV10's own forces, to 0.03 eV/Å unless a doubt says otherwise, by our optimiser, in which a learned potential only chooses the next point. Each energy is then a single point with a search for lower electronic states, magnetic ones included. The values in HSE06-D3(BJ), rev-vdW-DF2, RPBE and ωB97M-V are such single points on r²SCAN+rVV10's structures, and not those methods' own minima or saddles. RPBE has no dispersion term, so can put a state that dispersion binds, as it does a large adsorbed molecule, far too high.", "search": "Each changed surface was searched with the potential PET-MAD-S 1.6, learned from r²SCAN without spin, with D3(BJ) added, in 432 to 624 relaxations from random starts, short hot dynamics, ligands placed anew and hops of anions. Only forms in which every ligand is whole and bonded to the reacting atom, and no other metal atom has moved by over 1.6 Å, were counted. Those counts include a deeper search, from new starts and with more moves of anions, for the surface with 3 I on its Hf atom and 3 F fewer, the surface with 4 I on its Hf atom and 4 F fewer and the surface without its Hf atom and 4 F. The vacancy was also searched without the limit on moves, which gained 0.1 eV at most. More starts were then made from these states' forms and their relatives' (with other ligands, or more or fewer, on this slab or a like one), and most were first relaxed and ranked with a second learned potential. Such a start led DFT to the given form of [the starting surface] and [the surface with 3 I on its Hf atom and 3 F fewer]. This record's counts and times leave out that ranking, and the starts that weren't kept. Molecules' shapes and spins were searched with the learned potential OrbMol-v2. DFT relaxed the lowest one or few of each, and its own lowest is given. A lower form may exist."}, "known_errors": ["This sort missed our check against the temperatures at which chlorosilanes and TiCl₄ begin to etch fluoride powders, which tests only an order. Over 17 cases, the energy of an atom's whole removal from one flat face in r²SCAN+rVV10 put 28 of 38 like pairs (74%) in the measured order, where the mark was 75% and chance gives 50%. Those cases rest on seven slabs, and no other ligand or sort of surface was tested.", "A search with twice the effort and another seed led DFT to a form of one of the changed surfaces over 0.1 eV lower in 11 of 46 repeated cases (by up to 1.33 eV). Those repeats were made without any deeper search. On halides, slabs with 1.5 to 2.1 times the atoms changed 12 cases' energies by 0.076 eV on average (2.1% of their mean size), and by at most 0.22. VASP, on the same structures and where it found the same total moments, changed 26 cases' energies by 0.035 eV on average (1.3% of their mean size), and by at most 0.18. A finer k-mesh changed 24 cases' energies by 0.007 eV on average (0.2% of their mean size), and by at most 0.08.", "With two or more ligands on the atom, one search alone can miss a far lower form. ", "Molecules and crystals passed our check of the changes between like cases, against measured or tabulated enthalpies, which include the vibrations that these energies lack. r²SCAN+rVV10's mean errors, with their shares of the enthalpies' mean size, were 0.17 eV (5%) for 19 sublimations of halides, 0.10 eV (9%) for 13 gaseous dimers and adducts, 0.31 eV (33%) for 9 gas reactions that each exchange two to four F for Cl (half of it from InF₃ alone) and 0.33 eV (35%) for 4 reactions that form gaseous acetylacetonates. In the first two groups its values mostly lie above the enthalpies. On r²SCAN+rVV10's structures the four shares were 4, 8, 50 and 52% in HSE06-D3(BJ); 11, 10, 39 and 46% in rev-vdW-DF2; 43, 42, 41 and 53% in RPBE; 4, 5, 35 and 24% in ωB97M-V.", "Energies are electronic ones, extrapolated to no smearing, with no zero-point, thermal or entropy terms and no spin–orbit coupling. They hold for this slab and coverage, and the slab's size wasn't varied for this case.", "These are differences between minima. No barrier was calculated, nor any decomposition of the ligands, and each gas is the one written molecule, though some would condense or form larger ones."], "doubts": ["An amorphous surface has many unlike sites, and this is one site of one small model."], "values": [{"quantity": "energy to take up the last ligand from its acid", "definition": "[the surface with 3 I on its Hf atom and 3 F fewer] + HI → [the surface with 4 I on its Hf atom and 4 F fewer] + HF", "eV": {"r²SCAN+rVV10": 0.94, "HSE06-D3(BJ)": 0.6, "rev-vdW-DF2": 0.89, "ωB97M-V": 0.92}}, {"quantity": "energy for the atom to leave with its ligands", "definition": "[the surface with 4 I on its Hf atom and 4 F fewer] → [the surface without its Hf atom and 4 F] + HfI₄", "eV": {"r²SCAN+rVV10": 2.04, "HSE06-D3(BJ)": 2.12, "rev-vdW-DF2": 1.35, "RPBE": -0.92, "ωB97M-V": 2.29}, "agreement": "The 4 methods with dispersion agree on the sign, and span 0.94 eV, or 46% of r²SCAN+rVV10's value. RPBE, without dispersion, has the opposite sign to r²SCAN+rVV10."}, {"quantity": "energy for the atom to leave as its plain halide", "definition": "[the starting surface] → [the surface without its Hf atom and 4 F] + HfF₄", "eV": {"r²SCAN+rVV10": 3.19, "HSE06-D3(BJ)": 2.64, "rev-vdW-DF2": 2.25, "ωB97M-V": 3.29}}, {"quantity": "energy of the whole removal from this site", "definition": "[the starting surface] + 4 HI → [the surface without its Hf atom and 4 F] + HfI₄ + 4 HF", "eV": {"r²SCAN+rVV10": 4.5, "HSE06-D3(BJ)": 3.47, "rev-vdW-DF2": 3.68, "ωB97M-V": 4.65}}, {"quantity": "energy to take up the last ligand from another reagent", "definition": "[the surface with 3 I on its Hf atom and 3 F fewer] + SiI₄ → [the surface with 4 I on its Hf atom and 4 F fewer] + SiFI₃", "eV": {"r²SCAN+rVV10": 0.37, "rev-vdW-DF2": 0.39, "ωB97M-V": 0.35}}, {"quantity": "energy of the whole removal from this site by that reagent", "definition": "[the starting surface] + 4 SiI₄ → [the surface without its Hf atom and 4 F] + HfI₄ + 4 SiFI₃", "eV": {"r²SCAN+rVV10": 2.21, "HSE06-D3(BJ)": 1.97, "rev-vdW-DF2": 1.68, "ωB97M-V": 2.35}}], "notes": ["In the search for the surface with 3 I on its Hf atom and 3 F fewer, the learned potential met a form 0.44 eV below the given one, in which a ligand was no longer bonded to the reacting atom, and which DFT didn't calculate. That form was passed over, so the state may be metastable.", "With 3 I, the Hf atom has moved 2.1 Å from its place in the rebuilt surface.", "In the search for the surface with 4 I on its Hf atom and 4 F fewer, the learned potential met a form 0.57 eV below its own lowest, in which a ligand was no longer bonded to the reacting atom, and which DFT didn't calculate. That form was passed over, so the state may be metastable.", "With 4 I, the Hf atom has moved 2.3 Å from its place in the rebuilt surface."], "states": {"about": "All of these are r²SCAN+rVV10's, unless a key names another method. An atom's number is its place in the cell, and a bonded neighbour is any atom within about 1.3 times the sum of the covalent radii. A slab's gap and edges are those of the whole thin slab at its k-points, surface states and underside included, so they aren't the material's own. Where a molecule has no bound empty level, its LUMO is a state of its box. The dipole is the whole cell's, and is positive where its positive end is on top. Numbers differ from state to state. Positions are those of the reacting atom, its ligands and their bonded neighbours, or of the atoms around a vacancy, with the vacuum along +z.", "each": [{"state": "the starting surface", "formula": "Hf₂₆O₂₆F₅₂", "other_starts_relaxed_by_dft_lie_higher_by_eV": [0.24], "bonded_neighbours_Å": {"Hf59": "F48 1.88, F13 2.02, F25 2.12, F28 2.12, F46 2.13, F42 2.18, O89 2.20"}, "bonds_that_tie_it_to_the_surface_Å": {"Hf59": [2.02, 2.12, 2.12, 2.13, 2.18, 2.2]}, "bader_charges_e": {"Hf59": 2.86}, "gap_eV": {"r²SCAN+rVV10": 4.99, "HSE06-D3(BJ)": 6.2}, "band_edges_from_the_vacuum_eV": {"r²SCAN+rVV10": {"highest_filled": -8.75, "lowest_empty": -3.75}, "HSE06-D3(BJ)": {"highest_filled": -9.54, "lowest_empty": -3.34}}, "dipole_e_Å": -0.16, "positions_Å": "F13 4.50 -0.51 15.27; F25 7.27 -3.07 15.65; F28 6.74 0.88 15.06; F42 4.94 -2.58 16.37; F46 8.11 -1.32 14.35; F48 6.92 -0.79 17.37; Hf59 6.40 -1.14 15.60; O89 5.67 -2.30 13.86"}, {"state": "the surface with 3 I on its Hf atom and 3 F fewer", "formula": "Hf₂₆O₂₆I₃F₄₉", "other_starts_relaxed_by_dft_lie_higher_by_eV": [0.16, 0.16, 0.18, 0.41], "bonded_neighbours_Å": {"Hf56": "F13 1.96, F26 2.00, F44 2.10, I104 2.67, I102 2.97, I103 3.05"}, "bonds_that_tie_it_to_the_surface_Å": {"Hf56": [1.96, 2.0, 2.1]}, "ligands'_bonds_to_metal_atoms_Å": ["I: I102–Hf50 3.18, I102–Hf56 2.97", "I: I103–Hf56 3.05, I103–Hf72 2.95", "I: I104–Hf56 2.67"], "rise_from_its_starting_place_Å": 0.51, "bader_charges_e": {"Hf56": 2.55, "I102": -0.61, "I103": -0.57, "I104": -0.47, "sum over the ligands": -1.65}, "gap_eV": {"r²SCAN+rVV10": 3.57, "HSE06-D3(BJ)": 4.32}, "dipole_e_Å": 0.34}, {"state": "the surface with 4 I on its Hf atom and 4 F fewer", "formula": "Hf₂₆O₂₆I₄F₄₈", "other_starts_relaxed_by_dft_lie_higher_by_eV": [0.28, 0.28, 0.34], "bonded_neighbours_Å": {"Hf55": "F14 1.95, F25 2.10, I104 2.71, I102 2.78, I103 3.00, I101 3.01"}, "bonds_that_tie_it_to_the_surface_Å": {"Hf55": [1.95, 2.1]}, "ligands'_bonds_to_metal_atoms_Å": ["I: I101–Hf49 3.25, I101–Hf55 3.01", "I: I102–Hf55 2.78, I102–Hf62 3.04", "I: I103–Hf55 3.00, I103–Hf71 2.89", "I: I104–Hf55 2.71"], "rise_from_its_starting_place_Å": 0.92, "bader_charges_e": {"Hf55": 2.39, "I101": -0.62, "I102": -0.46, "I103": -0.54, "I104": -0.5, "sum over the ligands": -2.12}, "gap_eV": {"r²SCAN+rVV10": 3.05, "HSE06-D3(BJ)": 3.76}, "band_edges_from_the_vacuum_eV": {"r²SCAN+rVV10": {"highest_filled": -7.0, "lowest_empty": -3.96}, "HSE06-D3(BJ)": {"highest_filled": -7.4, "lowest_empty": -3.65}}, "dipole_e_Å": 0.31, "positions_Å": "F14 9.90 0.13 15.45; F25 8.43 -1.82 14.72; Hf49 3.92 -2.65 14.66; Hf55 8.51 -0.74 16.52; Hf62 6.32 2.14 13.17; Hf71 12.50 -2.12 15.33; I101 6.14 -2.52 17.02; I102 6.81 1.42 16.08; I103 10.54 -2.79 17.34; I104 8.75 0.10 19.08"}, {"state": "HI", "formula": "HI", "bonded_neighbours_Å": {"H1": "I2 1.61"}, "bader_charges_e": {"H1": -0.06, "I2": 0.06}}, {"state": "HF", "formula": "HF", "bonded_neighbours_Å": {"H1": "F2 0.92"}, "bader_charges_e": {"H1": 0.72, "F2": -0.72}}, {"state": "the surface without its Hf atom and 4 F", "formula": "Hf₂₅O₂₆F₄₈", "other_starts_relaxed_by_dft_lie_higher_by_eV": [0.02, 0.18, 0.25, 0.31], "bonded_neighbours_Å": {"O84": "Hf52 2.00, Hf49 2.10, Hf50 2.25", "F23": "Hf49 1.91", "Hf52": "F45 1.90, F11 2.25, O84 2.00, O91 2.01, O81 2.18, O86 2.30", "F26": "Hf61 1.88", "Hf49": "F23 1.91, F5 2.12, O99 2.01, O85 2.07, O84 2.10, O98 2.19", "Hf61": "F26 1.88, F47 2.04, F34 2.06, F6 2.07, F33 2.09, F9 2.13, F17 2.20", "F44": "Hf70 1.89", "Hf54": "O81 2.01, O96 2.01, O99 2.02, O94 2.08, F24 2.04, F36 2.16"}, "gap_eV": {"r²SCAN+rVV10": 5.14, "HSE06-D3(BJ)": 6.32}, "dipole_e_Å": -0.27, "positions_Å": "F23 4.69 -2.60 16.43; F26 7.35 1.70 15.04; F44 -0.54 -2.48 16.90; Hf49 3.75 -2.59 14.77; Hf52 7.45 -3.10 13.52; Hf54 4.78 -5.40 12.50; Hf61 6.44 1.83 13.40; O84 5.61 -2.37 13.82"}, {"state": "HfI₄", "formula": "HfI₄", "bonded_neighbours_Å": {"Hf1": "I3 2.66, I4 2.66, I2 2.66, I5 2.66"}, "bader_charges_e": {"Hf1": 2.0, "I2": -0.5, "I3": -0.5, "I4": -0.5, "I5": -0.5}, "homo_lumo_gap_eV": {"r²SCAN+rVV10": 3.94, "HSE06-D3(BJ)": 4.58}, "positions_Å": "Hf1 8.46 7.67 7.66; I2 9.87 6.03 6.10; I3 6.13 6.53 8.25; I4 9.81 8.14 9.90; I5 8.03 9.96 6.37"}, {"state": "HfF₄", "formula": "HfF₄", "bonded_neighbours_Å": {"Hf1": "F5 1.89, F2 1.89, F4 1.89, F3 1.89"}, "bader_charges_e": {"Hf1": 2.78, "F5": -0.69}}, {"state": "SiI₄", "formula": "SiI₄", "bonded_neighbours_Å": {"Si1": "I5 2.44, I3 2.44, I2 2.44, I4 2.44"}, "bader_charges_e": {"Si1": 2.04, "I5": -0.51}}, {"state": "SiFI₃", "formula": "SiI₃F", "bonded_neighbours_Å": {"Si1": "F2 1.58, I5 2.42, I3 2.42, I4 2.42"}, "bader_charges_e": {"Si1": 2.5, "F2": -0.87, "I5": -0.54}}]}, "run_times": ["r²SCAN+rVV10 relaxation in our DFT code, with the learned potential PET-MAD choosing the steps, 23 runs (99 to 104 atoms): 48 to 323 s each on 16 vCPUs (AMD EPYC, AMD EPYC 9755, Intel Xeon, Intel Xeon 6975P-C).", "r²SCAN+rVV10 single point in our DFT code, with a search for lower electronic states, 23 runs (99 to 104 atoms): 112 to 368 s each on 16 vCPUs (AMD EPYC, AMD EPYC 9755, Intel Xeon).", "search for low forms with the learned potential PET-MAD and D3(BJ), 11 runs (99 to 104 atoms): 1,545 to 4,129 s each on 16 vCPUs (AMD EPYC, Intel Xeon).", "search for low forms with the learned potential PET-MAD and D3(BJ) (104 atoms): 1,740 s on 32 vCPUs (AMD EPYC).", "rev-vdW-DF2 single point in our DFT code, with a search for lower electronic states, 5 runs (99 to 104 atoms): 53 to 137 s each on 16 vCPUs (AMD EPYC, AMD EPYC 9755, Intel Xeon).", "RPBE single point in our DFT code, with a search for lower electronic states, 5 runs (99 to 104 atoms): 50 to 140 s each on 16 vCPUs (AMD EPYC, AMD EPYC 9755, Intel Xeon).", "HSE06-D3(BJ) single point in our DFT code, with a search for lower electronic states, 3 runs (104 atoms): 24 to 31 s each on one H100.", "ωB97M-V single point in our DFT code, with a search for lower electronic states, 3 runs (104 atoms): 55 to 56 s each on one H100.", "search for a molecule's low forms with the learned potential OrbMol-v2, 6 runs (2 to 5 atoms): 9 to 16 s each on 8 vCPUs (AMD EPYC, Intel Xeon).", "r²SCAN+rVV10 relaxation of a molecule in our DFT code, with the learned potential OrbMol-v2 choosing the steps, 6 runs (2 to 5 atoms): 12 to 40 s each on 16 vCPUs (AMD EPYC).", "r²SCAN+rVV10 single point of a molecule in our DFT code, with a search for lower electronic states, 6 runs (2 to 5 atoms): 32 to 85 s each on 8 vCPUs (AMD EPYC).", "rev-vdW-DF2 single point of a molecule in our DFT code, with a search for lower electronic states, 6 runs (2 to 5 atoms): 18 to 52 s each on 8 vCPUs (AMD EPYC).", "RPBE single point of a molecule in our DFT code, with a search for lower electronic states, 6 runs (2 to 5 atoms): 9 to 27 s each on 8 vCPUs (AMD EPYC).", "HSE06-D3(BJ) single point of a molecule in our DFT code, with a search for lower electronic states, 2 runs (2 atoms): 19 to 23 s each on 8 vCPUs (AMD EPYC).", "ωB97M-V single point of a molecule in our DFT code, with a search for lower electronic states, 2 runs (2 atoms): 66 to 90 s each on 8 vCPUs (AMD EPYC).", "HSE06-D3(BJ) single point in our DFT code, with a search for lower electronic states, 2 runs (99 atoms): 599 to 848 s each on 16 vCPUs (AMD EPYC, Intel Xeon).", "ωB97M-V single point in our DFT code, with a search for lower electronic states, 2 runs (99 atoms): 1,665 to 1,842 s each on 16 vCPUs (AMD EPYC).", "HSE06-D3(BJ) single point of a molecule in our DFT code, with a search for lower electronic states, 4 runs (5 atoms): 11 to 17 s each on one H200.", "ωB97M-V single point of a molecule in our DFT code, with a search for lower electronic states, 3 runs (5 atoms): 18 to 20 s each on one H200.", "ωB97M-V single point of a molecule in our DFT code, with a search for lower electronic states (5 atoms): 17 s on one H100."]}